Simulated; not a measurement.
{"formula": "BaMg5Ag2", "space_group": "Immm", "property": "electric field gradients and quadrupole couplings", "method": {"name": "r²SCAN", "program": "dft", "known_error": "In our tests on 74 crystals, 83 quadrupole couplings of various elements lay typically 10% from the measured ones, and within 25% four times in five, though small ones can be far off."}, "notes": ["The gradients are for atoms at rest. Vzz is the tensor's principal value of largest size. A coupling is the size of eQVzz/h, for the isotope's tabulated quadrupole moment Q (Stone, IAEA, INDC(NDS)-0833, 2021). A site's number counts its element's sites in the structure's order."], "caution": "Some of these results are doubtful; see the notes after them.", "structure": {"cell": {"a": 4.48, "b": 8.414, "c": 10.876}, "sites": [["Ba", "2a", 0, 0, 0], ["Mg", "2d", 0.5, 0, 0.5], ["Mg", "8l", 0, 0.1846, 0.341], ["Ag", "4j", 0.5, 0, 0.2513]], "relaxed_in": "r²SCAN", "starting_structure": "a calculated one from the Alexandria database"}, "values": {"sites": {"Ba": {"Vzz_1e21_V_per_m2": 7.01, "asymmetry": 0.13, "isotope": "137Ba", "quadrupole_coupling_size_MHz": 40.0, "highest_NQR_line_MHz": 20.1}, "Mg1": {"Vzz_1e21_V_per_m2": -1.29, "asymmetry": 0.14, "Vzz_axis": "along c (towards a neighbouring Ag)", "isotope": "25Mg", "quadrupole_coupling_size_MHz": 6.2, "highest_NQR_line_MHz": 1.85}, "Mg2": {"Vzz_1e21_V_per_m2": -0.78, "asymmetry": 0.61, "Vzz_axis": "along b (towards a neighbouring Mg)", "isotope": "25Mg", "quadrupole_coupling_size_MHz": 3.74, "highest_NQR_line_MHz": 1.06}, "Ag": {"Vzz_1e21_V_per_m2": -2.8, "asymmetry": 0.61}}}, "ground_state": {"method": "r²SCAN", "program": "dft", "energy_above_hull_meV_per_atom": 25, "magnetic_order": "none"}, "notes_on_the_results": {"notes": ["At Ba and Ag, a coarser mesh of k-points may change the gradient by up to a quarter, or by 0.04 × 10²¹ V/m² where it is small."]}, "run_times": {"this_property": ["r²SCAN single point with electric field gradients, 2 runs (8 atoms): 11 s (1,080 k-points) and 18 s (2,160 k-points) on 16 vCPUs (AMD EPYC)."]}}